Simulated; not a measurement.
{"formula": "BaHgSe2", "space_group": "Pmc2_1", "property": "point defect", "of": {"defect": "Hg on Se's site", "site": ["Se", "2a", 0, 0.2263, 0.621]}, "method": {"name": "r²SCAN+rVV10 supercell at one k-point, searched from several starting structures in PBEsol, corrected for its size, and set against HSE06's band edges", "program": "VASP 6.6.1, with our DFT code for the band edges and the permittivity, and pydefect 0.10.1 for the correction"}, "notes": ["Charges from +2 to −4 were calculated, in a supercell of 64 atoms whose images lie 11.6 Å apart. There, at one mean-value k-point, away from Γ, VASP relaxed 23 defect structures with PBEsol, and then, with r²SCAN+rVV10, the best at each charge that the defect held. A relaxation stops, often at its first step in the second functional, once it is predicted to gain under 4 meV more in the first or 8 meV in the second, and that gain is counted. One that runs out of steps may have up to 50 meV left. The size correction (after Kumagai and Oba) uses a static permittivity of 13.6 to 16.4 by axis. Of three sites it is on the one that is lowest at a charge of −4, by 0.49 and 0.71 eV in PBEsol. Its other charges were started only there, and on another site its levels may differ. Of the four sites that Se has, only three were calculated.", "The remaining notes are on the crystal's structure and ground state.", "Without spin–orbit coupling, a narrow gap in r²SCAN+rVV10 of a compound of Sb, Te, Hg or Tl can be too wide as well as too narrow."], "caution": "Some of these results are doubtful; see the notes after them.", "structure": {"cell": {"a": 4.374, "b": 14.906, "c": 7.608}, "sites": [["Ba", "2a", 0, 0.1012, 0], ["Ba", "2a", 0, 0.3916, 0.3201], ["Hg", "2b", 0.5, 0.1433, 0.5066], ["Hg", "2b", 0.5, 0.3515, 0.8395], ["Se", "2a", 0, 0.2263, 0.621], ["Se", "2b", 0.5, 0.0164, 0.2755], ["Se", "2b", 0.5, 0.2603, 0.1116], ["Se", "2b", 0.5, 0.4701, 0.6113]], "relaxed_in": "r²SCAN+rVV10", "starting_structure": "a measured one from the Crystallography Open Database"}, "values": {"host_band_gap_eV": 1.56, "stable_charges": [2, 0, -2], "transition_levels": [{"charges": "+2/0", "above_valence_band_eV": 1.1, "below_conduction_band_eV": 0.47}, {"charges": "0/-2", "above_valence_band_eV": 1.43, "below_conduction_band_eV": 0.13}], "formation_energy_with_fermi_level_at_valence_band_top_eV": {"+2": -0.86, "+1": 0.35, "0": 1.33, "-1": 2.87, "-2": 4.2}, "formation_energy_with_fermi_level_in_mid_gap_eV": 0.7, "growth_for_these_energies": {"favours_the_defect": "most", "chemical_potentials_from_elements_at_0_K_eV": {"Hg": 0.0, "Se": -0.63}, "in_equilibrium_with": ["elemental Hg", "solid Ba₂HgSe₃ (structure by analogy)"]}, "opposite_growth": {"chemical_potentials_from_elements_at_0_K_eV": {"Hg": -0.39, "Se": -0.12}, "in_equilibrium_with": ["solid Ba₂HgSe₅ (structure by analogy)"], "adds_to_formation_energy_eV": 0.89}, "capture_of_a_carrier": {"charge_before": 0, "captures": "hole", "zero_phonon_line_eV": 0.98, "relaxation_energy_eV": 0.31, "mean_phonon_energy_meV": 12, "huang_rhys_factor": 25.7, "classical_barrier_to_nonradiative_capture_eV": 0.36, "emission_peak_if_radiative_eV": 0.67, "emission_width_at_300_K_eV": 0.3}}, "ground_state": {"method": "r²SCAN+rVV10", "program": "our DFT code", "energy_above_hull_meV_per_atom": 0, "magnetic_order": "none"}, "notes_on_the_results": {"notes": ["Aligned by the mean electrostatic potential, HSE06's valence-band top lies 0.25 eV below r²SCAN+rVV10's, and its conduction-band bottom 0.16 eV above r²SCAN+rVV10's, whose gap is 1.15 eV with the supercell's settings. These values leave out spin–orbit coupling, which narrows the ground state's gap by 0.08 eV. Unless it is said below, a deep level stays put while those edges move, so its depth changes by that edge's shift.", "The level (+2/0) takes more than one electron at once (negative U), and there the charge +1 lies 0.11 eV higher. The level (0/−2) takes more than one electron at once (negative U), and there the charge −1 lies 0.10 eV higher.", "At a charge of −2, it has 4 Hg at 2.79 to 2.90 Å and 2 Ba at 3.45 to 3.60 Å, where Se had 4 Hg at 2.66 to 3.32 Å and 2 Ba at 3.36 to 3.43 Å, and lies 0.6 Å off the site. At a charge of 0, it has 4 Hg at 2.79 to 3.67 Å and 2 Ba at 3.64 to 3.70 Å, where Se had 4 Hg at 2.66 to 3.32 Å and 2 Ba at 3.36 to 3.43 Å, and lies 0.4 Å off the site. At a charge of +2, it has 3 Hg at 3.17 to 3.86 Å and 2 Ba at 3.73 to 3.76 Å, where Se had 4 Hg at 2.66 to 3.32 Å and 2 Ba at 3.36 to 3.43 Å (of which 1 Hg is now 3.89 Å away), and lies 0.7 Å off the site, and 2 Hg atoms have moved 0.9 Å away from the defect's site.", "At a charge of −4 it or the atoms near it can rearrange, but the best such structure that was found misses being stable by 0.69 eV where it comes nearest: it has 4 Hg at 2.71 to 2.86 Å and 2 Ba at 3.56 Å, where Se had 4 Hg at 2.66 to 3.32 Å and 2 Ba at 3.36 to 3.43 Å.", "At a charge of 0 the defect can capture a hole from the valence-band top, which frees 0.98 eV. The atoms then move, by 11.3 amu^½ Å in mass-weighted distance, and give 0.31 eV to phonons, so the emission peaks at 0.67 eV. Of that relaxation, 0.10 eV is the correction for the cell's size, mostly for the ions' polarisation beyond it. The motion and its forces are only those within the cell. By the forces that set off that motion, the phonons' mean energy is 12 meV, and so the Huang–Rhys factor is 26. That makes the band 0.15 eV wide at half its height in the cold, and 0.30 eV at 300 K. The two states' parabolas cross 0.36 eV up, which is the classical barrier to capture without light. Any error in HSE06's gap passes into these energies. This capture is at the level (+1/0), 0.98 eV above the valence-band top and 0.58 eV below the conduction-band bottom. That isn't among the levels above, since the state at a charge of +1 misses being stable by 0.11 eV where it comes nearest. In that state, with one unpaired electron and 65% of the atoms' spin on three Hg and four Se, it has 3 Hg at 2.87 to 3.69 Å and 2 Ba at 3.69 to 3.72 Å, where Se had 4 Hg at 2.66 to 3.32 Å and 2 Ba at 3.36 to 3.43 Å (of which 1 Hg is now 3.77 Å away), and lies 0.6 Å off the site. Stiff modes rule the phonons' mean energy, so the Huang–Rhys factor is a lower bound. In our tests in GaN, this method's emission peaks were 0.15 to 0.9 eV too low.", "That near the conduction-band bottom, and at so high a charge, (0/−2) may not lie in the gap at all, given the error of the correction for the cell's size.", "These numbers aren't settled, and are only for information. With the Fermi level at the valence-band top, the formation energy came out at 8.02 eV at a charge of −4.", "With the Fermi level less than 0.43 eV above the valence-band top its energy is below zero, so it would form until it had pushed the Fermi level back.", "The level (0/−2) lies inside r²SCAN's own conduction band, and would leave the gap if it moved with that edge to HSE06's. Only the nearest neighbours are listed, so longer bonds may be left out."], "on_the_method": {"known_error": "This sort of defect wasn't checked systematically, but donors' levels deeper than 0.1 eV were 0.4 eV from measured ones on average, and anion vacancies' 0.6 eV; formation energies were 0.5 eV off for Schottky and Frenkel pairs, nearly all in halides, and a like calculation of neutral oxygen vacancies was 0.8 eV off."}}, "run_times": {"this_property": ["Our DFT code, r²SCAN single point, 2 runs (16 atoms): 19 s (24 k-points) and 53 s (80 k-points) on 4 vCPUs (AMD EPYC).", "Our DFT code, r²SCAN single point with band energies (16 atoms, 24 k-points, bands at 44 k-points): 22 s on 16 vCPUs (Intel Xeon).", "Our DFT code, r²SCAN single point with band energies, 2 runs (16 atoms, 24 k-points): 22 s (bands at 7 k-points) and 26 s (bands at 8 k-points) on 4 vCPUs (AMD EPYC).", "Our DFT code, HSE06 single point with band energies (16 atoms, 30 k-points, bands at 2 k-points): 3.6 min on 32 vCPUs (Intel Xeon).", "Our DFT code, r²SCAN single point with band energies (16 atoms, 40 k-points, bands at 4 k-points): 28 s on 4 vCPUs (AMD EPYC).", "Our DFT code, r²SCAN DFPT Γ-point phonons, permittivity and Born charges with their ground state (16 atoms, 60 k-points, 180-point k-mesh for the density and further k-points of its own for the field's response): 4.5 min on 16 vCPUs (AMD EPYC).", "pydefect, finite-size charge corrections, 27 runs: 2 to 3 s each on 4 vCPUs (AMD EPYC), summing to 68 s.", "Its runs, timed or not, include those on the perfect crystal, and any on an element, but not those behind its hull of competing phases."]}}